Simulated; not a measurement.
{"formula": "Ta2MoCo", "space_group": "P4/mmm", "property": "orbital make-up of the electronic states", "method": {"name": "r²SCAN, with Löwdin's projections of the states", "program": "our DFT code", "known_error": "In our tests on 61 crystals, our DFT code and VASP agreed within 0.05 eV on a centre and 1 point on a share nine times in ten, but another choice of orbitals often changes a share by 10 to 60% of itself, and typically moves a centre by 0.1 eV, or by 0.3 for an early metal's d and 0.7 for a metal's p."}, "notes": ["Our DFT code projects the states on free atoms' orbitals, made orthogonal by Löwdin's method, and our own script averages over energy, so counts and shares are approximate.", "A shell's centre is the mean energy of the middle 80% of its filled states, over all its element's atoms, and its marks are the means around their 10% and 90% points. Its count includes its share of the bonds, so a formally empty shell has one too.", "Energies are from the Fermi level, and states are counted down to −12 eV, or −17 for Ta 5d and Mo 4d. A shell may have gaps between its marks, so its centre is a mean and needn't be a level. Weight in a distant band can pull a mark far out, and the centre too.", "Densities of states are of both spins, and are converged to about 5%, except beside narrow peaks and in dips. Those at the Fermi level are averaged over about 0.1 eV, so beside a steep edge they take in its tail.", "The rest of the states lies in shells that aren't named, such as most elements' outer s, or in no orbital, as between the atoms. Most metals' empty p shells aren't projected on, so their neighbours' counts and shares take in part of that weight.", "These states are calculated without spin–orbit coupling, which would split Ta 5d.", "The remaining notes are on the crystal's structure and ground state.", "r²SCAN puts the magnetic metals Cr, Fe and Co too low in energy beside many of their compounds, so one that has been made can seem unstable, most of all where that element is among its competing phases.", "r²SCAN can give a metal moments that are too large, or that the real one lacks, and can choose the wrong order."], "values": {"filled_shells": {"Ta 5d": {"electrons_per_atom": 4.0, "centre_eV": -2.51, "lower_mark_eV": -4.6, "upper_mark_eV": -0.7}, "Mo 4d": {"electrons_per_atom": 5.4, "centre_eV": -2.27, "lower_mark_eV": -4.3, "upper_mark_eV": -0.6}, "Co 3d": {"electrons_per_atom": 7.7, "centre_eV": -2.64, "lower_mark_eV": -4.2, "upper_mark_eV": -1.2}}, "states_at_the_fermi_level_per_eV_per_atom": 0.54, "mean_states_per_eV_per_atom_in_ranges_from_the_fermi_level": {"−1.5 to 0 eV": 0.94, "−0.3 to 0 eV": 0.6, "0 to 0.3 eV": 0.6, "0 to 1.5 eV": 0.65}, "shares_at_the_fermi_level_percent": {"Ta 5d": 50, "Mo 4d": 20, "Co 3d": 12, "the rest": 18}, "states_at_the_fermi_level_per_eV_per_atom_of_its_element": {"Ta 5d": 0.54, "Mo 4d": 0.43, "Co 3d": 0.25}}, "structure": {"cell": {"a": 3.186, "c": 6.157}, "sites": [["Ta", "2g", 0, 0, 0.2544], ["Mo", "1c", 0.5, 0.5, 0], ["Co", "1d", 0.5, 0.5, 0.5]], "relaxed_in": "r²SCAN", "starting_structure": "a calculated one from the Alexandria database"}, "ground_state": {"method": "r²SCAN", "program": "our DFT code", "energy_above_hull_meV_per_atom": 30, "magnetic_order": "ferromagnetic"}, "notes_on_the_results": {"notes": ["Within 1.5 eV of the Fermi level the density of states, per eV and atom and averaged over about 0.1 eV, is highest (1.64) at the lower end of that range. Within 1.5 eV of the Fermi level it is lowest (0.32) at +0.60 eV."]}, "run_times": {"this_property": ["Our DFT code, r²SCAN single point with density of states (4 atoms, 726 k-points, 4,851-point k-mesh for the density of states, spin-polarised): 58 s on 4 vCPUs (Intel Xeon)."]}}